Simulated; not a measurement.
{"formula": "CrMnAlC", "space_group": "P-3m1", "property": "magnetic moments under pressure", "method": {"name": "r²SCAN, from cells of slightly less and more volume with the shape and atoms relaxed, at 0 K", "program": "dft", "known_error": "In our tests of r²SCAN on three strongly magnetic metals, the net moment's fall with pressure was within 12% of the measured one in two of them, but three times too small in YFe₂, and in 29 crystals whose d ln m/d ln V was 1 or more, another meta-GGA found no magnetic order in half, and typically differed by a factor of two in the rest."}, "notes": ["The remaining notes are on the crystal's structure and ground state.", "r²SCAN puts the magnetic metals Cr, Fe and Co too low in energy beside many of their compounds, so one that has been made can seem unstable, most of all where that element is among its competing phases.", "r²SCAN can give a metal moments that are too large, or that the real one lacks, and can choose the wrong order."], "caution": "The crystal's structure or ground state is in some doubt; see the notes after the results.", "structure": {"cell": {"a": 2.84, "c": 12.664}, "sites": [["Cr", "2d", "1/3", "2/3", 0.0844], ["Mn", "2d", "1/3", "2/3", 0.4134], ["Al", "2d", "1/3", "2/3", 0.7539], ["C", "1a", 0, 0, 0], ["C", "1b", 0, 0, 0.5]], "relaxed_in": "r²SCAN", "starting_structure": "a calculated one, made by putting other elements into a structure from the Materials Project or the Crystallography Open Database and relaxing it with the learned potential PET-OMat"}, "values": {"log_moment_slope_with_log_volume": 3.01, "hydrostatic_bulk_modulus_GPa": 169}, "ground_state": {"method": "r²SCAN", "program": "dft", "energy_above_hull_meV_per_atom": 16, "magnetic_order": "ferromagnetic", "kind_of_order_is_decided_in_this_method": false}, "notes_on_the_results": {"notes": ["With 2% less and more volume (steps of 0.02 in ln V), and the shape and atoms relaxed, in the same magnetic order, the pressure changes by +3.62 and −3.14 GPa, which is a bulk modulus of 169 GPa. Each 1% of volume changes a by 0.34% and c by 0.33%.", "The integral of the spin density's size, which is 0.86 μB per atom, changes by −5.13% when squeezed and by +6.92% when stretched, so d ln m/d ln V is 3.01. The net moment changes by −0.034 and +0.088 μB per formula unit.", "The remaining notes are on the crystal's structure and ground state.", "The magnetic order is undecided, since the lowest states are too close to rank with confidence."]}, "run_times": {"this_property": ["r²SCAN relaxation in a fixed cell, 5 runs (8 atoms, 972 k-points, spin-polarised): from 23 s (2 steps) to 38 s (4 steps) on 16 vCPUs (AMD EPYC), summing to 2.6 min."]}}